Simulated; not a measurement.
{"formula": "Y2Si", "space_group": "C2/m", "property": "electric field gradients and quadrupole couplings", "method": {"name": "r²SCAN", "program": "dft", "known_error": "These runs use the DFT code's usual PAW data, as the ground state did."}, "notes": ["The gradients are for atoms at rest. Vzz is the tensor's principal value of largest size. A site's number counts its element's sites in the structure's order.", "The gradients are those of the magnetic state, whose order, uneven filling of the orbitals or slight distortion can give a site a gradient or an asymmetry that the structure's symmetry forbids. Where it makes a site's atoms differ, the largest is given."], "caution": "Some of these results are doubtful; see the notes after them.", "structure": {"cell": {"a": 11.248, "b": 4.177, "c": 8.12, "beta": 125.82}, "sites": [["Y", "4i", 0.0803, 0, 0.3566], ["Y", "4i", 0.3256, 0, 0.9255], ["Si", "4i", 0.3746, 0, 0.3444]], "relaxed_in": "r²SCAN", "starting_structure": "a calculated one from the Alexandria database"}, "values": {"sites": {"Y1": {"Vzz_1e21_V_per_m2": -1.35, "asymmetry": 0.46}, "Y2": {"Vzz_1e21_V_per_m2": 5.37, "asymmetry": 0.41}, "Si": {"Vzz_1e21_V_per_m2": -2.73, "asymmetry": 1.0}}}, "ground_state": {"method": "r²SCAN", "program": "dft", "energy_above_hull_meV_per_atom": 100, "magnetic_order": "antiferromagnetic"}, "notes_on_the_results": {"notes": ["At Y1 and Y2, a coarser mesh of k-points may change the gradient by up to a quarter, or by 0.04 × 10²¹ V/m² where it is small.", "Where the asymmetry is near 1, Vzz's sign and axis say little.", "The remaining notes are on the crystal's structure and ground state.", "Only some starts reach its moments, and DFT often gives such a metal moments that the real one lacks, so this one's may not be real."]}, "run_times": {"this_property": ["r²SCAN single point with electric field gradients (6 atoms, 2,700 k-points, spin-polarised): 5.1 min on 16 vCPUs (Intel Xeon).", "r²SCAN single point with electric field gradients on a coarser k-mesh as a check (6 atoms, 1,176 k-points, spin-polarised): 3.9 min on 4 vCPUs (Intel Xeon).", "Together these used 97 vCPU-minutes."]}}